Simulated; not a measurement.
{"formula": "SrSb2S4", "space_group": "Cmcm", "property": "electric field gradients and quadrupole couplings", "method": {"name": "r²SCAN+rVV10", "program": "dft", "known_error": "In our tests on 74 crystals, 83 quadrupole couplings of various elements lay typically 10% from the measured ones, and within 25% four times in five, though small ones can be far off."}, "notes": ["The gradients are for atoms at rest. Vzz is the tensor's principal value of largest size. A coupling is the size of eQVzz/h, for the isotope's tabulated quadrupole moment Q (Stone, IAEA, INDC(NDS)-0833, 2021). A site's number counts its element's sites in the structure's order.", "Spin–orbit coupling is left out, which can move the gradients at and beside Sb. In our tests it moved some heavy elements' by next to nothing, and Bi's in Bi₂Se₃ by over half.", "The remaining notes are on the crystal's structure and ground state.", "With spin–orbit coupling a gap in r²SCAN+rVV10 is usually too narrow, so it needn't be nearer the real one than the gap without."], "caution": "The crystal's structure or ground state is in some doubt; see the notes after the results.", "structure": {"cell": {"a": 3.956, "b": 12.967, "c": 13.392}, "sites": [["Sr", "4c", 0, 0.1116, 0.25], ["Sb", "8f", 0, 0.3664, 0.0702], ["S", "4a", 0, 0, 0], ["S", "4c", 0, 0.4464, 0.25], ["S", "8f", 0, 0.2697, 0.6166]], "relaxed_in": "r²SCAN+rVV10", "starting_structure": "a calculated one from the Alexandria database"}, "values": {"sites": {"Sr": {"Vzz_1e21_V_per_m2": 5.12, "asymmetry": 0.21, "isotope": "87Sr", "quadrupole_coupling_size_MHz": 37.8, "highest_NQR_line_MHz": 6.27}, "Sb": {"Vzz_1e21_V_per_m2": -4.17, "asymmetry": 0.17, "Vzz_axis": "towards a neighbouring S", "isotope": "121Sb", "quadrupole_coupling_size_MHz": 54.8, "highest_NQR_line_MHz": 16.3}, "S1": {"Vzz_1e21_V_per_m2": -11.2, "asymmetry": 0.08, "isotope": "33S", "quadrupole_coupling_size_MHz": 18.8, "highest_NQR_line_MHz": 9.4}, "S2": {"Vzz_1e21_V_per_m2": 11.1, "asymmetry": 0.71, "isotope": "33S", "quadrupole_coupling_size_MHz": 18.6, "highest_NQR_line_MHz": 10.0}, "S3": {"Vzz_1e21_V_per_m2": -4.4, "asymmetry": 0.45, "isotope": "33S", "quadrupole_coupling_size_MHz": 7.38, "highest_NQR_line_MHz": 3.81}}}, "ground_state": {"method": "r²SCAN+rVV10", "program": "dft", "energy_above_hull_meV_per_atom": 74, "magnetic_order": "none"}, "notes_on_the_results": {"notes": ["By Löwdin's projections, Sb's p orbital along the axis of Vzz holds 0.76 electrons, and the two across it 0.75 each on average. These counts move charge from anions to cations, so they compare only between sites with like neighbours, and to about 0.03 electron. In our tests an imbalance of under 0.2 electron followed the gradient poorly.", "The remaining notes are on the crystal's structure and ground state.", "The crystal lies 74 meV per atom above another structure of this formula, one built by analogy with a form of BaSb₂S₄, in space group P2_1/c.", "In r²SCAN+rVV10, a gap as narrow as this crystal's is often half the real one, or less."]}, "run_times": {"this_property": ["r²SCAN+rVV10 single point with electric field gradients (14 atoms, 180 k-points): 9 s on 16 vCPUs (AMD EPYC).", "r²SCAN+rVV10 single point (14 atoms, 180 k-points): 14 s on 16 vCPUs (AMD EPYC).", "Together these used 6.1 vCPU-minutes."]}}